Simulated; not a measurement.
{"property": "capture of carriers at a defect's level", "host": "germanium", "formula": "Ge", "space_group": "Fd-3m", "defect": "Bi on a site of Ge next to C on a site of Ge", "symbol": "Bi_Ge–C_Ge", "level": "(+1/0)", "series": ["Capture at the levels of Bi_Ge–C_Ge in germanium", "Capture at the (+1/0) level of Bi_Ge in germanium, alone and with a neighbouring defect", "Capture at the (+1/0) level of C_Ge in germanium, alone and with a neighbouring defect"], "method": "Every value is calculated by DFT, and not measured, in our plane-wave PAW DFT code. Each is under its method's name: the screened hybrid HSE06; DD-r²SCAN, which is r²SCAN with a share of 1/ε∞ = 0.065 of unscreened exact exchange; the middle-range hybrid HISS; or plain r²SCAN, whose gap is too narrow. The cell has 216 sites, on the measured lattice (at 298 K, doi:10.1107/S0021889875010965), with a shifted 2×2×2 k-mesh and smooth cutoffs centred on 390 eV (HSE06, DD-r²SCAN, HISS and r²SCAN). The defect's runs and the band edges take large frozen cores for Ge. Each charge's start came from a search of many sites, shapes and spins in r²SCAN and HSE06, on an earlier build. HSE06 relaxed those starts. To find two states that a downhill path joins, one charge's structure is then given the other charge and relaxed. Each method relaxed both states at those spins, and followed each along the line through the minima, with closed shells kept unpolarised. Lower electronic states were searched for at both minima's structures, and not at the other points. The points take a looser SCF tolerance than the default, which moved a test's energy by under 0.2 meV. Where the carrier leaves its orbital on the defect, the difference of the two curves is extended as a straight line. Levels have Kumagai and Oba's correction (Phys. Rev. B 89, 195205), and count from that method's own band edges. Cross-sections follow Alkauskas, Yan and Van de Walle (Phys. Rev. B 90, 075202), on each method's anharmonic curves. All take HSE06's electron–phonon coupling with the bands within 26 meV of the edge, uncorrected for the cell's charge, and a point charge's Sommerfeld factor at HSE06's harmonic mean mass. That analysis is by our own code. There is no spin–orbit coupling, dispersion term, vibrational entropy or narrowing of the gap by vibrations.", "lab_check": {"result": "This kind missed most of the marks that were set before it was compared with measurements. Only its levels passed. The figures are HSE06's, mostly for Si, Ge and GaN, and no gate oxide or silicon nitride was checked.", "levels": "Passed in HSE06 and DD-r²SCAN, and missed in the other two. 55 of 57 were found, and missed by 0.13 eV on average (10% of the gap), and by up to 0.67. DD-r²SCAN's missed by 0.13, HISS's by 0.18 and r²SCAN's by 0.28. Differences within a host missed by 0.14 eV, which is 90% of their mean size, though those over 0.2 eV had the right sign in 93% of pairs. The only three in oxides (Ga₂O₃ and ZnO) were all about 0.4 eV too shallow (34 to 71% of their depth). HSE06's gaps of GaN and AlN are 8% too narrow, and the other hybrids' 5 to 16% too wide. Oxides' gaps may be further off.", "relaxation_energies": "Missed. 20 were too large by 0.17 eV on average (53% of the measured mean), as an offset and not a factor, and the other hybrids' were larger still. In GaN about 0.07 eV of that comes from how the measured ones are defined. Changes within a host were good to 28%, and those over 0.1 eV had the right sign in 96% of pairs. Ten phonon energies were 37% too low, largely as they leave out the ions beyond the cell.", "light": "Missed. All 16 energies were too low, by 0.45 eV on average (17%; DD-r²SCAN's missed by 12% and HISS's by 11%) and by up to 1.3 in ZnO, though changes over 0.2 eV within a host all had the right sign. Ten widths in GaN were within 11% on average, but their order was unreliable.", "cross_sections": "Missed badly. 30 of 44 got a value. The 16 that release under three times their relaxation energy were off by a median factor of 10, and by up to 10⁵. The other 14 were off by a median factor of about 6,000, and by up to 10¹⁰ or more, nearly all too low, as were all 7 at attractive centres.", "barriers": "Missed. The cross-sections' own had a value for only 11, which missed by 0.02 eV on average, or as much as their size. Of the 16 classical barriers on the curves, 8 were under 0.1 eV, and the rest were 0.12 to 2.3 eV. So a high barrier or a small cross-section here doesn't show that the real capture is slow."}, "known_error": "A random sample, of 69 levels of 25 defects, was repeated in HSE06 in a cell about twice as large, at one k-point. In gaps over 2 eV the levels moved by 0.3% of the gap on average, the relaxation energies by 1.5% of their mean and the barriers by 5% of theirs. In narrower gaps those were 1.3%, 7% and 27%, the last mostly in a few cases. Cross-sections typically moved under twofold, but at worst by over 10⁵ (in Ge). By the later, fuller set of those repeats, about one in nine distances between the minima, and one in seven Huang–Rhys factors, moved by 10% or more. Searching 26 crossings in all coordinates changed their barriers by about 20% of their mean, and lowered 5 by over 0.1 eV. In a small cell, VASP's HSE06 repeated 172 sums of the two relaxation energies to 0.3% of their mean in the wider gaps, and to 0.5% in the narrower. In one more it ended in another electronic state, and was 55% higher. A barrier that rests on an extended curve is rough. Searching 61 defects again, with three times the random moves, found a lower state at 7 of their 183 stable charges (4%).", "definitions": "Q is the mass-weighted distance along the straight line from the higher charge's minimum (x = 0) to the lower's (x = 1). A charge's relaxation energy is its energy at the other's structure above its own minimum. Its phonon energy is from the cell's curvature along Q about that minimum, and its Huang–Rhys factor counts the phonons in its relaxation. A barrier on the curves is the least classical energy at which the two states meet, with the carrier at its band's edge. Tunnelling or a crossing off the line can make a real activation energy far lower, and a repulsive centre's field adds to it. Marcus's is (released − λ)²/4λ, for the mean relaxation energy λ, where the two are within twofold. A capture is inverted if it releases more than the final charge's relaxation energy. Light's energies are vertical ones, between the level and that band's edge. They're given where they lie in the gap and both charges keep the carrier on the defect, and don't show that it glows. A width is at half height, for a Gaussian. It takes one vibration along the line for all those in the cell, and so is narrower than they would give wherever soft and stiff ones both take part. A cross-section is for direct capture by many phonons alone, into one final structure, and is the coefficient over √(3kT/m), with the density-of-states mass. It leaves out capture through excited or hydrogen-like states, other vibrations, Auger capture and light, so a real one can be far larger. The carrier is taken to be in its band, though many oxides trap holes by themselves. A host's atom between the sites, with an empty site beside it, has sometimes just swung aside by about 1 Å, with its bonds whole. A small v is a vacancy.", "band_gap_eV": {"HSE06": 0.79, "DD-r²SCAN": 0.7, "HISS": 1.06, "r²SCAN": 0.45}, "level_above_valence_band_eV": {"HSE06": 0.46, "DD-r²SCAN": 0.34, "HISS": 0.58, "r²SCAN": 0.21}, "distance_between_the_minima_u½Å": {"HSE06": 3.07, "DD-r²SCAN": 3.04, "HISS": 3.47, "r²SCAN": 2.8}, "longest_move_of_an_atom_Å": {"HSE06": 0.3, "DD-r²SCAN": 0.31, "HISS": 0.4, "r²SCAN": 0.27}, "states": [{"charge": 1, "net_spin_μB": 0, "structure_in_HSE06": "One Bi lies on a 4-fold site of Ge, with 1 C at 2.36 Å and 3 Ge at 2.73 Å. One C lies on a 4-fold site of Ge, with 3 Ge at 2.08 Å and 1 Bi at 2.36 Å. Those two atoms are 2.36 Å apart.", "relaxation_energy_eV": {"HSE06": 0.33, "DD-r²SCAN": 0.32, "HISS": 0.55, "r²SCAN": 0.24}, "phonon_energy_meV": {"HSE06": 19, "DD-r²SCAN": 19, "HISS": 24, "r²SCAN": 18}, "Huang_Rhys_factor": {"HSE06": 17.0, "DD-r²SCAN": 17.0, "HISS": 23.0, "r²SCAN": 14.0}}, {"charge": 0, "net_spin_μB": 1, "structure_in_HSE06": "One Bi lies 0.33 Å from a 4-fold site of Ge, with 1 C at 2.61 Å and 3 Ge at 2.71 to 2.72 Å. One C lies 0.49 Å from a 4-fold site of Ge, with 3 Ge at 2.02 Å and 1 Bi at 2.61 Å. Those two atoms are 2.61 Å apart.", "relaxation_is_a_rough_one_from_an_extended_curve_in": "HSE06, DD-r²SCAN, HISS and r²SCAN", "relaxation_energy_eV": {"HSE06": 0.17, "DD-r²SCAN": 0.17, "HISS": 0.29, "r²SCAN": 0.14}, "phonon_energy_meV": {"HSE06": 12, "DD-r²SCAN": 12, "HISS": 14, "r²SCAN": 11}, "Huang_Rhys_factor": {"HSE06": 14.0, "DD-r²SCAN": 14.0, "HISS": 21.0, "r²SCAN": 12.0}}], "electron_capture": {"reaction": "Bi_Ge–C_Ge(+1) + e⁻ → Bi_Ge–C_Ge(0)", "centre": "attractive", "energy_released_eV": {"HSE06": 0.33, "DD-r²SCAN": 0.36, "HISS": 0.48, "r²SCAN": 0.23}, "barrier_rests_on_an_extended_curve_in": "HSE06, DD-r²SCAN, HISS and r²SCAN", "barrier_on_the_curves_eV": {"HSE06": 0.06, "DD-r²SCAN": 0.1, "HISS": 0.06, "r²SCAN": 0.02}, "Marcus's_barrier_eV": {"HSE06": 0.01, "DD-r²SCAN": 0.01, "HISS": 0.0, "r²SCAN": 0.0}, "absorbed_light_that_frees_the_carrier_eV": {"HSE06": 0.66, "DD-r²SCAN": 0.68, "HISS": 1.03}, "doubts_on_the_cross_section": "A value over 2.0e-13 cm² passes what s-wave scattering allows at 300 K, so it only shows that the capture is very fast.", "direct_multiphonon_cross_section_at_300_K_cm²": {"HSE06": 9.9e-14, "DD-r²SCAN": 4e-14, "HISS": 9.4e-14, "r²SCAN": 2.9e-13}, "its_range_among_the_hybrids_in_decades": 0.4, "in_HSE06": {"coupling_eV_per_u½Å": 0.037, "coupling_taken_at": "Bi_Ge–C_Ge(0)", "Sommerfeld_factor_at_300_K": 3.8, "coefficient_at_300_K_cm³_per_s": 2.5e-06, "cross_section_cm²": {"150 K": 7.1e-14, "450 K": 1.1e-13}, "its_activation_energy_near_300_K_eV": 0.01}}, "hole_capture": {"reaction": "Bi_Ge–C_Ge(0) + h⁺ → Bi_Ge–C_Ge(+1)", "centre": "neutral", "energy_released_eV": {"HSE06": 0.46, "DD-r²SCAN": 0.34, "HISS": 0.58, "r²SCAN": 0.21}, "barrier_rests_on_an_extended_curve_in": "HSE06, DD-r²SCAN and HISS", "barrier_on_the_curves_eV": {"HSE06": 0.01, "DD-r²SCAN": 0.0, "HISS": 0.0, "r²SCAN": 0.0}, "Marcus's_barrier_eV": {"HSE06": 0.04, "DD-r²SCAN": 0.01, "HISS": 0.02, "r²SCAN": 0.0}, "emitted_light_eV": {"HSE06": 0.13}, "no_cross_section": "No usable electron–phonon coupling was obtained."}, "agreement_between_methods": {"the_level_lies": {"in the gap's upper half": "HSE06 and HISS", "in the gap's lower half": "DD-r²SCAN and r²SCAN"}, "the_lower_barrier_on_the_curves_is": {"the hole's": "HSE06, DD-r²SCAN and HISS", "neither, within 0.05 eV or both too high": "r²SCAN"}, "the_electron's_capture_is": {"inverted": "HSE06, DD-r²SCAN, HISS and r²SCAN"}, "the_hole's_capture_is": {"inverted": "HSE06, DD-r²SCAN and HISS", "not inverted": "r²SCAN"}, "range_of_λ_among_the_hybrids_as_percent_of_its_mean": 57}, "atoms_in_HSE06": {"orbital_that_takes_the_carrier": "By Löwdin's projections at x = 0.5 and one k-point, which can make like atoms differ, it has 22% on C1 (mostly p), 15% on Bi1 (mostly s), 8% on Ge6 (mostly p), 8% on Ge4 (mostly p) and 8% on Ge5 (mostly p), and 13% on the half of the atoms that is furthest from the defect.", "bonds_and_near_distances_that_change_most_Å_from_+1_to_0": ["Bi1–C1 2.358 → 2.607", "Ge1–C1 2.078 → 2.019", "Ge3–C1 2.078 → 2.019", "Ge2–C1 2.078 → 2.019", "Ge6–Ge8 2.459 → 2.431", "Ge7–Ge2 2.483 → 2.455"], "columns": "atom | place at x = 0, in Å from the defect's middle | move to x = 1, in Å | moments at x = 0 and 1, in μB", "nearest_atoms": ["Bi1 | -0.68 0.68 -0.68 | 0.03 -0.03 0.03 | 0.00 0.08", "C1 | 0.68 -0.68 0.68 | 0.17 -0.17 0.17 | 0.00 0.33", "Ge1 | -0.61 -1.83 1.83 | 0.06 -0.04 0.04 | 0.00 0.02", "Ge2 | 1.83 -1.83 -0.61 | 0.04 -0.04 0.06 | 0.00 0.02", "Ge3 | 1.83 0.61 1.83 | 0.04 -0.06 0.04 | 0.00 0.02", "Ge4 | -2.34 -0.71 -2.34 | -0.01 0.09 -0.01 | 0.00 0.07", "Ge5 | 0.71 2.34 -2.34 | -0.09 0.01 -0.01 | 0.00 0.07", "Ge6 | -2.34 2.34 0.71 | -0.01 0.01 -0.09 | 0.00 0.07", "Ge7 | 3.36 -3.36 0.60 | 0.04 -0.04 0.01 | 0.00 0.01", "Ge8 | -3.68 3.68 -0.86 | -0.03 0.03 -0.01 | 0.00 0.02"]}, "curves_in_HSE06": {"columns": "x | Q in u½Å | the cell's energy in eV above its own minimum, of Bi_Ge–C_Ge(+1) | of Bi_Ge–C_Ge(0). Brackets mark a point that the curve leaves out, as one charge's electrons are changing their state there or before it, and a dash one that wasn't obtained.", "points": ["-1.98 | -6.07 | 2.657 | –", "-1.55 | -4.75 | 1.447 | –", "-1.10 | -3.37 | 0.644 | (0.889)", "-0.61 | -1.87 | 0.176 | (0.407)", "0.00 | 0.00 | 0.000 | (0.156)", "0.25 | 0.77 | 0.024 | 0.093", "0.50 | 1.53 | 0.091 | 0.042", "0.75 | 2.30 | 0.194 | 0.011", "1.00 | 3.07 | 0.326 | 0.000", "1.92 | 5.88 | (0.931) | 0.142", "2.87 | 8.82 | (1.526) | 0.618", "3.77 | 11.57 | – | 1.424", "4.67 | 14.32 | – | 2.546"]}, "host_crystal": {"primitive_cell_Å": ["0.0000 2.8289 -2.8289", "-2.8285 -2.8288 0.0000", "0.0000 2.8289 2.8289"], "supercell_matrix": [[3, 6, 3], [3, 0, 3], [3, 0, -3]], "nearest_image_Å": 17, "means_over_directions_in_HSE06": {"optical_permittivity": 15.36, "static_permittivity": 15.4}, "masses_of_one_band_and_valley_in_HSE06": {"electron": {"density_of_states": 0.21, "harmonic_mean": 0.12}, "hole": {"density_of_states": 0.39, "harmonic_mean": 0.077}}}, "run_times": ["HSE06 relaxation and search for lower electronic states in our DFT code, 3 runs (216 atoms): 40 to 54 s each on one H100.", "HSE06 in our DFT code: both charges' relaxations, the points of both curves, and the searches for lower electronic states (216 atoms): 431 s on one H100.", "HSE06 relaxation of the perfect supercell, and band edges in the primitive cell, in our DFT code (216 atoms): 19 s on one H200.", "HSE06 electron–phonon couplings with the band edges in our DFT code (216 atoms): 223 s on one H100.", "DD-r²SCAN in our DFT code: both charges' relaxations, the points of both curves, and the searches for lower electronic states (216 atoms): 541 s on one H100.", "DD-r²SCAN relaxation of the perfect supercell, and band edges in the primitive cell, in our DFT code (216 atoms): 21 s on one H200.", "HISS in our DFT code: both charges' relaxations, the points of both curves, and the searches for lower electronic states (216 atoms): 571 s on one H100.", "HISS relaxation of the perfect supercell, and band edges in the primitive cell, in our DFT code (216 atoms): 32 s on one H200.", "r²SCAN in our DFT code: both charges' relaxations, the points of both curves, and the searches for lower electronic states (216 atoms): 4,287 s on 32 vCPUs (AMD EPYC 9755).", "r²SCAN relaxation of the perfect supercell, and band edges in the primitive cell, in our DFT code (216 atoms): 46 s on 32 vCPUs (AMD EPYC)."]}